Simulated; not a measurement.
{"step": "SiF2N(CH3)2* → N(CH3)2* + SiF2*", "face": "MnP-type RhSi(011)", "about": "Part of a network of reactions for the thermal atomic layer deposition of RhSi on itself. The slab was cut from the crystal at rev-vdW-DF2's lattice (a = 5.570, b = 3.107, c = 6.393 Å), and is 7.0 Å thick, with its lowest 50% of atoms held and Si outermost. In rev-vdW-DF2 it had the lowest surface energy of 38 endings of 9 low-index faces that aren't polar, each in its smallest cell, at chemical potentials midway between those of the film's equilibria with its two neighbouring solids. In rev-vdW-DF2's tests of this slab with Cl, CO and an adatom, a finer k-mesh than the energies' moved an energy of adsorption by up to 0.02 eV (1.2%), and more held layers by 0.05 eV (3.8%), where the percentages are of those energies' mean size. The film is taken to be this form of the crystal, though it may grow in another, or be amorphous.", "method": "Plane-wave PAW DFT in our DFT code. rev-vdW-DF2 made the structures and vibrations, from starts that learned potentials proposed, and r²SCAN+rVV10, optB88-vdW and RPBE are single points on those structures. optB88-vdW is close kin to rev-vdW-DF2, so their agreement shows little, and RPBE has no dispersion, so it binds large fragments too weakly. A star marks what is adsorbed. Each fragment is alone in its cell on a clean face, where a film that grows is crowded and rough. Energies are electronic, with no zero-point energy unless they say so. The slab is Rh48Si48, with its lowest 48 atoms held, in a cell of 1.58 nm² by 25 Å, with a dipole correction. Its k-mesh is 2×2 shifted for structures and 2×2 shifted for energies, which are extrapolated from a Gaussian smearing of 0.2 eV. Each energy had a search for lower electronic states. rev-vdW-DF2's also tested for a magnet, and the other methods have spin only where it found one. Wavenumbers are with the slab held still, so by the reduced mass the stretch of a bond to one of its atoms is too low, by up to about half where that atom is much the lighter. Reactants and products are each at their lowest found, and apart, from runs that aren't among those timed here. Atoms count as bonded within 1.22 times the sum of their covalent radii plus 0.1 Å, and hollows of different stacking aren't told apart.", "search": "The learned potential PET-MAD began 18 scans and 40 guesses with the bonds half made, and refined the lowest, which it also tried at 24 other places. Another learned potential climbed from 32 copies of the lowest tops. DFT tried 3 of the lowest paths, and a lower one may exist. Moves between sites and conformers are taken to be faster than the step. One calculator jumped between all these structures, which is the likely cause of any warning on its trajectory's energy.", "known_errors": ["Against 15 barriers of small molecules on Ru, Rh, Ir and NiAl, derived from measurements (three are those of functionals that match molecular beams, one of them RPBE), the mean absolute error was 0.41 eV (46% of the mean size) in rev-vdW-DF2, 0.50 (55%) in r²SCAN+rVV10, 0.35 (39%) in optB88-vdW and 0.16 (18%) in RPBE. On average rev-vdW-DF2 put the 7 from the gas 0.56 eV (77%) too low, the 5 splittings on the surface 0.29 eV (31%) too low and the 3 recombinations 0.28 eV (22%) too high. In rev-vdW-DF2, 29 differences between them of over 0.2 eV (0.87 on average) were 58% off, and 86% had the right sign. So rev-vdW-DF2 missed our pass mark (0.2 eV and 25%, with differences under 50% off and 85% right in sign). RPBE met it. Trends between faces are barely tested. No measured case had a halogen, a precursor or a large ligand, or was on Mo or a silicide.", "A random 162 steps were searched again on PET-MAD alone, about three times as hard and from another seed. In rev-vdW-DF2 its top was over 0.1 eV lower (about 14% of a typical barrier) in 24, and that much higher in 11. Only 10 of the lower ones were converged saddles that lead to the products, and those were at most 0.5 eV lower.", "As a test of the program alone, VASP made r²SCAN+rVV10 single points on the same structures for 1099 steps of smaller fragments without spin. Its barriers differed from our DFT code's by a mean 0.004 eV (0.6% of their mean size), and by at most 0.03."], "outcome": "The top is a saddle that was converged on DFT's forces, with a negative curvature along its mode. DFT relaxations from its two sides gave the structures before and after it. Those could stop at 0.05 eV/Å, so either may be a shelf and no true minimum.", "top_above_the_reactants_eV": {"rev-vdW-DF2": 0.51, "r²SCAN+rVV10": 0.63, "optB88-vdW": 0.51, "RPBE": 0.44, "range": "0.19 eV, 36% of their mean size (0.12 eV without RPBE)"}, "reaction_energy_eV": {"rev-vdW-DF2": 0.43, "r²SCAN+rVV10": 0.56, "optB88-vdW": 0.42, "RPBE": 0.19, "range": "0.37 eV, 93% of their mean size (0.14 eV without RPBE)", "signs": "agree"}, "rates": {"about": "By transition-state theory, at kT/h over the highest in free energy of the top and the two sides, with no tunnelling, diffusion or count of equivalent paths. Where two fragments meet, a constant is per site, and is to be multiplied by both coverages. The adsorbate's atoms vibrate harmonically on a rigid slab, with imaginary modes and those under 50 cm⁻¹ raised to that, which understates the entropy of what is loosely bound.", "°C": [200, 300, 400], "forward": {"rev-vdW-DF2_zero_point_change_to_the_top_eV": -0.05, "rev-vdW-DF2_prefactor_over_the_top_at_300_°C_per_s": "1.3e+13", "log10_rate_constant_per_s": {"rev-vdW-DF2": [8.1, 9.1, 9.7], "r²SCAN+rVV10": [6.9, 8.0, 8.8], "optB88-vdW": [8.2, 9.1, 9.7], "RPBE": [8.9, 9.7, 10.2], "range": [2.0, 1.7, 1.4], "range_without_RPBE": [1.3, 1.1, 0.9]}}, "backward": {"rev-vdW-DF2_zero_point_change_to_the_top_eV": 0.02, "rev-vdW-DF2_prefactor_over_the_top_at_300_°C_per_s": "3.6e+11", "log10_rate_constant_per_s": {"rev-vdW-DF2": [10.6, 10.7, 10.8], "r²SCAN+rVV10": [10.6, 10.8, 10.9], "optB88-vdW": [10.4, 10.6, 10.8], "RPBE": [8.7, 9.2, 9.6], "range": [1.9, 1.6, 1.3], "range_without_RPBE": [0.2, 0.2, 0.1]}}}, "in_rev-vdW-DF2": {"apart": {"SiF2N(CH3)2*": "N to 1 Si; Si to 1 Rh and 1 Si", "N(CH3)2*": "N to 1 Si", "SiF2*": "Si to 2 Rh"}, "along_the_path": {"before": {"eV_against_the_top_on_the_structures_mesh": -0.35, "parting_N5–Si10_Å": 1.97, "bonded": "N to 1 Si; Si to 2 Rh"}, "top": {"eV_against_the_top_on_the_structures_mesh": 0.0, "parting_N5–Si10_Å": 2.78, "bonded": "N to 1 Si; Si to 2 Rh"}, "after": {"eV_against_the_top_on_the_structures_mesh": -0.09, "parting_N5–Si10_Å": 3.5, "bonded": "N to 1 Si; Si to 2 Rh"}}, "at_the_top": {"bonds_to_the_slab_Å": {"N5–Si(s)": [1.77], "Si10–Rh(s)": [2.35, 2.39]}, "own_bonds_Å": {"C1–N5": 1.46, "N5–C6": 1.46, "Si10–F11": 1.62, "Si10–F12": 1.61}, "bader_charge_e": -0.3, "bader_charges_e": {"C1": 0.33, "N5": -1.39, "C6": 0.32, "Si10": 2.07, "F11": -0.87, "F12": -0.86}, "work_function_eV": {"clean": 4.84, "with_it": 4.69}, "d_band_centre_of_the_bonded_atoms_when_clean_eV": -2.06, "largest_move_of_a_slab_atom_Å": 0.28, "wavenumbers_cm-1": "97i 52 91 98 119 152 177 180 202 224 246 285 289 327 376 527 795 827 926 1033 1072 1118 1131 1230 1387 1409 1417 1431 1434 1455 2887 2899 2958 2970 3011 3013", "structure_Å": "C1 0.00 0.00 2.88; H2 -0.24 -0.91 2.31; H3 -0.70 0.09 3.72; H4 1.02 -0.11 3.29; N5 -0.09 1.18 2.02; C6 0.26 2.40 2.76; H7 1.31 2.37 3.10; H8 0.12 3.28 2.12; H9 -0.39 2.50 3.64; Si10 -2.78 1.23 1.31; F11 -2.53 2.57 2.18; F12 -3.29 0.22 2.46; Si(s) 0.17 1.10 0.27; Rh(s) -3.92 1.85 -0.65; Rh(s) -1.92 -0.06 -0.51"}}, "run_times": ["a search for a fragment's poses with the learned potential PET-MAD (108 atoms): 1,049 s on 16 vCPUs (Intel Xeon).", "a search for a step's saddles with the learned potential PET-MAD (108 atoms): 736 s on 16 vCPUs (Intel Xeon).", "rev-vdW-DF2 search for a saddle and its ends in our DFT code, with the learned potential PET-MAD choosing the steps (108 atoms): 1,704 s on 16 vCPUs (Intel Xeon).", "rev-vdW-DF2 relaxation of a slab in our DFT code (96 atoms): 34 s on 16 vCPUs (AMD EPYC).", "rev-vdW-DF2 single point on a slab in our DFT code, with a search for lower electronic states, 3 runs (96 to 108 atoms): 30 to 281 s each on 16 vCPUs (AMD EPYC).", "r²SCAN+rVV10 single point on a slab in our DFT code, with a search for lower electronic states, 2 runs (96 to 108 atoms): 138 to 165 s each on 16 vCPUs (AMD EPYC).", "optB88-vdW single point on a slab in our DFT code, with a search for lower electronic states, 2 runs (96 to 108 atoms): 26 to 61 s each on 16 vCPUs (AMD EPYC, Intel Xeon).", "RPBE single point on a slab in our DFT code, with a search for lower electronic states, 2 runs (96 to 108 atoms): 19 to 57 s each on 16 vCPUs (AMD EPYC, Intel Xeon).", "searches for saddles and their ends with a learned potential, and not DFT (108 atoms): 10 s on one shared H100.", "rev-vdW-DF2 force constants of an adsorbate by finite differences in our DFT code, 2 runs (108 atoms): 958 to 1,015 s each on 16 vCPUs (AMD EPYC, Intel Xeon)."]}